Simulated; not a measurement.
{"formula": "TaMo2", "space_group": "I4/mmm", "property": "plasma frequency and Fermi velocity", "method": {"name": "r²SCAN", "program": "The DFT code and BoltzTraP2 26.3.1", "known_error": "In our tests on 28 metals, its plasma frequencies missed the measured ones by 13% in the median and were mostly too high, most of all in the magnets Fe and FeSn, at 1.7 and 2.6 times the measured."}, "notes": ["BoltzTraP2 interpolated the bands from 330 irreducible k-points. The sums over the Fermi surface are at 300 K, without spin–orbit coupling. The plasma frequency is Drude's, unscreened. All electrons are taken to have one mean free path λ, which isn't calculated. Correlations that make electrons heavier are left out."], "values": {"plasma_frequency_eV": 6.88, "rms_fermi_velocity_1e5_m_per_s": 8.9, "resistivity_times_mean_free_path_1e-16_ohm_m2": 9.57, "lowest_plasma_frequency_eV": 6.31, "highest_plasma_frequency_eV": 7.15, "resistivity_times_mean_free_path_along_best_axis_1e-16_ohm_m2": 8.86, "resistivity_times_mean_free_path_along_worst_axis_1e-16_ohm_m2": 11.4}, "structure": {"cell": {"a": 3.188, "c": 9.633}, "sites": [["Ta", "2a", 0, 0, 0], ["Mo", "4e", 0, 0, 0.3292]], "relaxed_in": "r²SCAN", "starting_structure": "a calculated one from the Open Quantum Materials Database"}, "ground_state": {"method": "r²SCAN", "program": "dft", "energy_above_hull_meV_per_atom": 0, "magnetic_order": "none"}, "notes_on_the_results": {"notes": ["The plasma frequency is 7.15 eV in the ab plane and 6.31 along c, with a root mean square of 6.88.", "The resistivity times λ is 8.86 × 10⁻¹⁶ Ω m² in the ab plane and 11.4 along c, with a harmonic mean of 9.57."]}, "run_times": {"this_property": ["r²SCAN single point with band energies, 3 runs (3 atoms, 864 k-points): from 6 s (bands at 153 k-points) to 10 s (bands at 330 k-points) on 4 vCPUs (AMD EPYC), summing to 24 s.", "BoltzTraP2, band interpolation and Boltzmann transport, 2 runs (3 atoms, 5 bands): 10 s (153 irreducible k-points) and 10 s (330 irreducible k-points) on 4 vCPUs (AMD EPYC).", "Together these used 2.9 vCPU-minutes."]}}